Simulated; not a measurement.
{"formula": "Hf3Mn2Ir", "space_group": "P4/mmm", "property": "relaxed structure and formation energy", "method": {"name": "r²SCAN", "program": "our DFT code", "known_error": "On magnetic metals in our tests, it missed measured formation enthalpies by 0.08 eV per atom and volumes by 2% on average. Its competing phases and elements may have used any of our builds. Put on one zero, their energies agreed within 0.13 meV per atom in nine of ten, but about one magnetic run in fifty ended in another state."}, "notes": ["A learned potential took the relaxation's first steps, and DFT finished it. No distortion of lower symmetry was looked for, except any that an order of spins or orbitals brings, so the crystal may be unstable against one.", "The values with spin–orbit coupling rest on a further run, with no atom moved and the spins started along c. All the others leave it out. In our tests on six compounds, our DFT code and VASP differed by 0.01 eV per atom on average in the coupling's effect on the formation energy.", "The hull is built from a list of measured and predicted phases of these elements, in the same method. Most of those were relaxed by a learned potential and then loosely by DFT, which in a few left the potential's cell as it was.", "In our tests the cohesive energies of 22 transition metals missed by 0.4 eV per atom on average, and a compound carries its elements' errors in proportion.", "The states at the Fermi level are averaged over about 0.1 eV.", "A label such as Hf1 counts that element's sites, in the structure's order.", "The formation energy is relative to hcp Hf, antiferromagnetic δ-Mn (lower in r²SCAN than its usual form) and fcc Ir.", "Our list of phases has no other structure of this formula, so none was compared.", "r²SCAN can give a metal moments that are too large, or that the real one lacks, and can choose the wrong order."], "values": {"formation_energy_eV_per_atom": -0.372, "energy_above_hull_meV_per_atom": 129, "cohesive_energy_eV_per_atom": 5.82, "band_gap_eV": 0.0, "states_at_fermi_level_per_eV_per_atom": 0.6, "unenhanced_sommerfeld_coefficient_mJ_per_K2_per_mol_of_atoms": 1.41, "density_g_per_cm3": 14.34, "volume_Å3_per_atom": 16.16, "magnetic_order": "ferromagnetic", "kind_of_order_is_decided_in_this_method": true, "net_moment_μB_per_formula_unit": 0.65, "formation_energy_with_spin_orbit_eV_per_atom": -0.383, "band_gap_with_spin_orbit_eV": 0.0, "states_at_fermi_level_with_spin_orbit_per_eV_per_atom": 0.59, "dimensions_of_bonding": 3, "is_polar": false, "nearest_neighbours_Å": {"Hf–Mn": 2.7, "Hf–Ir": 2.82}, "neighbours": {"Hf1": "8 Mn at 2.76 Å and 6 Hf (2 at 3.09 and 4 at 3.18 Å)", "Hf2": "4 Mn at 2.70 Å, 4 Ir at 2.82 Å and 6 Hf (1 at 3.09, 4 at 3.18 and 1 at 3.39 Å)", "Mn": "8 Hf (4 at 2.70 and 4 at 2.76 Å), 5 Mn (4 at 3.18 and 1 at 3.20 Å) and 1 Ir at 3.19 Å", "Ir": "8 Hf at 2.82 Å, 4 Ir at 3.18 Å and 2 Mn at 3.19 Å"}, "lowest_mixture_of_other_formulas": [{"formula": "Hf2Ir", "space_group": "Pnma", "share_of_atoms": 0.5, "formation_energy_eV_per_atom": -0.812, "structure_is_from": "OQMD"}, {"formula": "HfMn2", "space_group": "P6_3/mmc", "share_of_atoms": 0.5, "formation_energy_eV_per_atom": -0.192, "structure_is_from": "the Materials Project"}], "energy_above_that_mixture_meV_per_atom": 129}, "structure": {"cell": {"a": 3.181, "c": 9.583}, "sites": [["Hf", "1a", 0, 0, 0], ["Hf", "2g", 0, 0, 0.323], ["Mn", "2h", 0.5, 0.5, 0.1672], ["Ir", "1d", 0.5, 0.5, 0.5]], "relaxed_in": "r²SCAN", "before_relaxation": {"source": "a calculated one from the Alexandria database", "space_group": "P4/mmm", "cell": {"a": 3.19, "c": 9.625}, "sites": [["Hf", "1a", 0, 0, 0], ["Hf", "2g", 0, 0, 0.3227], ["Mn", "2h", 0.5, 0.5, 0.1667], ["Ir", "1d", 0.5, 0.5, 0.5]]}}, "run_times": {"relaxation_and_ground_state": ["The learned potential PET-OMat, first guess at the structure, which DFT may not use (6 atoms): 8 s on 4 vCPUs (AMD EPYC).", "Our DFT code, r²SCAN single point, 13 runs: from 16 s (6 atoms, 324 k-points, spin-polarised, light settings) to 1.7 min (12 atoms, 162 k-points, spin-polarised, light settings) on 4 vCPUs (Intel Xeon), summing to 7.8 min.", "Our DFT code, r²SCAN single point, 3 runs (spin-polarised): from 44 s (12 atoms, 512 k-points) to 4.7 min (24 atoms, 256 k-points) on 16 vCPUs (Intel Xeon), summing to 6.2 min.", "Our DFT code, r²SCAN relaxation, 5 runs (spin-polarised): from 11 s (6 atoms, 968 k-points, 3 steps) to 3.4 min (24 atoms, 108 k-points, 6 steps) on 16 vCPUs (Intel Xeon), summing to 4.7 min.", "Our DFT code, r²SCAN single point, 10 runs (spin-polarised, light settings): from 1.7 min (12 atoms, 192 k-points) to 16 min (12 atoms, 200 k-points) on 4 vCPUs (Intel Xeon), summing to 62 min.", "Our DFT code, r²SCAN single point (12 atoms, 192 k-points, spin-polarised, light settings): 4.2 min on 16 vCPUs (Intel Xeon).", "Our DFT code, r²SCAN single point with band energies (6 atoms, 1,024 k-points, bands at 234 k-points, spin-polarised): 21 s on 16 vCPUs (Intel Xeon).", "Our DFT code, r²SCAN single point with density of states (6 atoms, 243 k-points, 1,944-point k-mesh for the density of states, spin-polarised): 32 s on 4 vCPUs (Intel Xeon).", "Our DFT code, r²SCAN+SOC single point with density of states (6 atoms, 243 k-points, 1,944-point k-mesh for the density of states): 29 s on 16 vCPUs (Intel Xeon).", "Together these used 8.9 vCPU-hours."]}}